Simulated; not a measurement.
{"formula": "La2CoRu2", "space_group": "Immm", "property": "magnetic moments under pressure", "method": {"name": "r²SCAN, from cells of slightly less and more volume with the shape and atoms relaxed, at 0 K", "program": "dft", "known_error": "In our tests of r²SCAN on three strongly magnetic metals, the net moment's fall with pressure was within 12% of the measured one in two of them, but three times too small in YFe₂, and in 29 crystals whose d ln m/d ln V was 1 or more, another meta-GGA found no magnetic order in half, and typically differed by a factor of two in the rest."}, "notes": ["The remaining notes are on the crystal's structure and ground state.", "r²SCAN puts the magnetic metals Cr, Fe and Co too low in energy beside many of their compounds, so one that has been made can seem unstable, most of all where that element is among its competing phases.", "r²SCAN can give a metal moments that are too large, or that the real one lacks, and can choose the wrong order."], "structure": {"cell": {"a": 3.968, "b": 5.989, "c": 8.859}, "sites": [["La", "4i", 0, 0, 0.3025], ["Co", "2b", 0, 0.5, 0.5], ["Ru", "4g", 0, 0.2463, 0]], "relaxed_in": "r²SCAN", "starting_structure": "a calculated one from the Alexandria database"}, "values": {"log_moment_slope_with_log_volume": 1.03, "hydrostatic_bulk_modulus_GPa": 94.7}, "ground_state": {"method": "r²SCAN", "program": "dft", "energy_above_hull_meV_per_atom": 86, "magnetic_order": "ferromagnetic"}, "notes_on_the_results": {"notes": ["With 2% less and more volume (steps of 0.02 in ln V), and the shape and atoms relaxed, in the same magnetic order, the pressure changes by +1.98 and −1.81 GPa, which is a bulk modulus of 94.7 GPa. Each 1% of volume changes a by 0.26%, b by 0.27% and c by 0.46%.", "The integral of the spin density's size, which is 0.81 μB per atom, changes by −2.08% when squeezed and by +2.06% when stretched, so d ln m/d ln V is 1.03. The net moment changes by −0.020 and +0.020 μB per formula unit."]}, "run_times": {"this_property": ["r²SCAN relaxation in a fixed cell, 6 runs (5 atoms, 864 k-points, spin-polarised): from 14 s (1 step) to 48 s (4 steps) on 16 vCPUs, summing to 2.9 min."]}}